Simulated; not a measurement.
{"formula": "Y4Se2S", "space_group": "R-3m", "property": "plasma frequency and Fermi velocity", "method": {"name": "r²SCAN+rVV10", "program": "The DFT code and BoltzTraP2 26.3.1", "known_error": "In our tests on 28 metals, its plasma frequencies missed the measured ones by 13% in the median and were mostly too high, most of all in the magnets Fe and FeSn, at 1.7 and 2.6 times the measured."}, "notes": ["BoltzTraP2 interpolated the bands from 981 irreducible k-points. The sums over the Fermi surface are at 300 K, without spin–orbit coupling. The plasma frequency is Drude's, unscreened. All electrons are taken to have one mean free path λ, which isn't calculated. Correlations that make electrons heavier are left out.", "These are the figures of the magnetic order that is given, and can change much with that order.", "The remaining notes are on the crystal's structure and ground state.", "r²SCAN+rVV10 can give a metal moments that are too large, or that the real one lacks, and can choose the wrong order."], "caution": "The crystal's structure or ground state is in some doubt; see the notes after the results.", "values": {"plasma_frequency_eV": 3.08, "rms_fermi_velocity_1e5_m_per_s": 4.02, "resistivity_times_mean_free_path_1e-16_ohm_m2": 22.5, "lowest_plasma_frequency_eV": 2.68, "highest_plasma_frequency_eV": 3.25, "resistivity_times_mean_free_path_along_best_axis_1e-16_ohm_m2": 20.8, "resistivity_times_mean_free_path_along_worst_axis_1e-16_ohm_m2": 26.7, "spin_polarisation_of_current_percent": -18}, "structure": {"cell": {"a": 3.899, "c": 39.4}, "sites": [["Y", "6c", 0, 0, 0.1314], ["Y", "6c", 0, 0, 0.2938], ["Se", "6c", 0, 0, 0.418], ["S", "3a", 0, 0, 0]], "relaxed_in": "r²SCAN+rVV10", "starting_structure": "a calculated one from the Alexandria database"}, "ground_state": {"method": "r²SCAN+rVV10", "program": "dft", "energy_above_hull_meV_per_atom": 7, "magnetic_order": "ferromagnetic", "kind_of_order_is_decided_in_this_method": false}, "notes_on_the_results": {"notes": ["The plasma frequency is 3.25 eV in the ab plane and 2.68 along c, with a root mean square of 3.08.", "The resistivity times λ is 20.8 × 10⁻¹⁶ Ω m² in the ab plane and 26.7 along c, with a harmonic mean of 22.5.", "The mean plasma frequency is 1.97 eV for the majority spin and 2.37 eV for the minority spin, which add in squares. In these sums the two spins have 0.19 and 0.36 states per eV and atom, with root-mean-square velocities of 4.33 and 3.84 × 10⁵ m/s. With one relaxation time, the current's spin polarisation is 18%, in favour of the minority spin.", "The remaining notes are on the crystal's structure and ground state.", "The magnetic order is undecided, since the lowest states are too close to rank with confidence."]}, "run_times": {"this_property": ["r²SCAN+rVV10 single point with band energies, 7 runs (7 atoms, 722 k-points, spin-polarised): from 12 s (bands at 49 k-points) to 45 s (bands at 981 k-points) on 16 vCPUs (AMD EPYC), summing to 3.0 min.", "BoltzTraP2, band interpolation and Boltzmann transport, 4 runs (7 atoms, 7 bands): from 5 s (49 irreducible k-points) to 9 s (981 irreducible k-points) on 4 vCPUs (AMD EPYC), summing to 25 s.", "Together these used 49 vCPU-minutes."]}}